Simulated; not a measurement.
{"property": "hyperfine couplings of a paramagnetic defect, as ESR and ENDOR would see them", "host": "diamond", "formula": "C", "defect": "O on a site of C next to O on a site of C", "symbol": "O_C–O_C", "charge": 1, "spin_S": "1/2", "method": "Every coupling is calculated by DFT, and not measured, in the plane-wave PAW program VASP 6.6.1 (a patched build), with the tensors as in Szász, Hornos, Marsman and Gali (Phys. Rev. B 88, 075202). Each is under its method's name: the screened hybrid HSE06; DD-PBE0, an unscreened hybrid with a share of 1/ε∞ = 0.173 of exact exchange (with ε∞ from r²SCAN in our DFT code); the meta-GGA r²SCAN; or the GGA PBEsol. With less exact exchange a trapped carrier tends to spread further. The cell has 216 sites, on r²SCAN's lattice from our DFT code, with the Γ point alone, a cutoff of 400 eV and the PAW files C and O. The starting structure and the spin came from an earlier search over sites, shapes and spins, in r²SCAN and HSE06 in our DFT code. HSE06 relaxed it at that spin, aiming at forces under 0.05 eV/Å. Each method was then made self-consistent at that one structure and spin, from HSE06's orbitals. The contact term includes VASP's perturbative term for the core's polarisation at C and O, which VASP finds with a GGA's potential in every method. The calculation is scalar-relativistic, with no spin–orbit coupling, and so has no g shift and no orbital term. It has no vibrations either. Nuclear spins, moments and abundances are from EasySpin's table, after Stone (IAEA INDC(NDS)-0658 and 0650).", "lab_check": "For nuclei other than transition-metal guests' own, the method passed its check against 73 measured couplings of 45 centres: HSE06's median error in a coupling's size was 7%, with 65 within 30%. DD-PBE0's was 7%, r²SCAN's 10% and PBEsol's 19%. HSE06's median error in 16 measured quadrupole couplings' sizes was 8%, and 58 of 71 centres had the point group of their source's model. Signs weren't checked, and many of the measured values were read from abstracts or from others' tables. Another 8 measured centres have no finished calculation.", "known_error": "In tests in HSE06 on a few centres, the largest coupling of the atom with the most spin changed by up to 7% in a cell twice as large (5 centres, in SiC, AlN, Si₃N₄ and HfO₂), by up to 3% with a higher cutoff and finer grids (9 centres), and by under 1% when relaxed further (10). In the first two of those tests, weaker couplings changed by up to 11% and 6%. All of those were at the Γ point. For five more centres in smaller cells of InGaZnO₄, In₂O₃ and ZnO, three of them at a mean-value point, the higher cutoff and finer grids changed none by over 4%. In narrower gaps the spin reaches further, and the errors are larger: for Se⁺ in Si, in PBEsol, 512 sites on a mesh changed the nearest Si's coupling by about 20%, and a weaker one by over a factor of two. Each PAW file was tested on a few small radicals or free ions, against all-electron X2C in PySCF in the same functional, with the coupling's operator by our own code. Each isotope below has VASP's error in a for the worst test with s-like spin, and for the worst with pure p or d spin, whose a comes from polarisation alone, where there was such a test. Those errors are percentages of the all-electron HSE06 value, and a positive one lies on the side away from zero. With p or d spin, much of r²SCAN's and PBEsol's difference from HSE06 in a is this error in the core's treatment, so b and the atoms' spins compare the functionals more fairly. The field gradients weren't tested in that way. Quadrupole couplings of B, Zn, Ga, Ge and In may be somewhat off. Searching 61 defects again, with three times the random moves, found a lower state at 7 of their 183 stable charges (4%).", "definitions": "Couplings are for H = S·A·I, with the state's whole spin S, and include the sign of the isotope's magnetic moment. The isotropic part a is the contact term. The axial part b is half of the dipolar principal value of largest size, so an axial tensor has a + 2b along its axis and a − b across it. At g = 2, 28.0 MHz splits a line by 1 mT. Vzz is the electric field gradient's principal value of largest size, and η is |Vxx − Vyy|/|Vzz|. In the methods other than HSE06, b and Vzz are from the principal values whose axes lie nearest to HSE06's. An atom's spin is the net spin, in electrons, of all the space that is nearer to it than to any other atom, so a vacancy's is shared among its neighbours. The parts by angular momentum are those within its PAW sphere, which misses much of a diffuse orbital and can take in some of a neighbour's. Places are in Å from the defect's middle. They and the axes are in the Cartesian frame of the primitive cell below. A small v is a vacancy.", "structure_in_HSE06": {"in_words": "One O lies 0.32 Å from a 4-fold site of C, with 3 C at 1.50 to 1.53 Å. One O lies 0.36 Å from a 4-fold site of C, with 2 C at 1.40 Å. Those two atoms are 2.11 Å apart.", "atoms_as_element_x_y_z_spin": ["O -0.73 0.54 -0.54 0.00", "O 0.73 -0.54 0.54 0.10", "C 1.37 -1.42 -0.35 0.01", "C 1.37 0.35 1.42 0.01", "C -1.48 1.30 0.51 0.00", "C -1.48 -0.51 -1.30 0.00", "C 0.36 1.30 -1.30 0.00", "C -0.68 -1.57 1.57 0.65"]}, "spin_on_all_atoms_by_element": {"HSE06": {"C": 0.89, "O": 0.11}, "DD-PBE0": {"C": 0.89, "O": 0.11}, "r²SCAN": {"C": 0.9, "O": 0.1}, "PBEsol": {"C": 0.89, "O": 0.11}}, "isotopes": {"¹⁷O": {"I": "5/2", "γ/2π_MHz/T": -5.774, "Q_barn": -0.0256, "natural_abundance_percent": 0.038, "tests_on_radicals": {"with s-like spin": {"all_electron_a_in_HSE06_MHz": -275, "VASP's_error_percent": {"HSE06": 3, "r²SCAN": 15, "PBEsol": 6}}, "with pure p spin": {"all_electron_a_in_HSE06_MHz": -58.8, "VASP's_error_percent": {"HSE06": 5, "r²SCAN": 69, "PBEsol": 19}}, "VASP's_error_in_b_in_HSE06_percent": 2}}, "¹³C": {"I": "1/2", "γ/2π_MHz/T": 10.708, "natural_abundance_percent": 1.07, "tests_on_radicals": {"with s-like spin": {"all_electron_a_in_HSE06_MHz": 288, "VASP's_error_percent": {"HSE06": 1, "r²SCAN": 9, "PBEsol": 5}}, "with pure p spin": {"all_electron_a_in_HSE06_MHz": 83.2, "VASP's_error_percent": {"HSE06": 5, "r²SCAN": 40, "PBEsol": 19}}, "VASP's_error_in_b_in_HSE06_percent": 3}}}, "about_the_shells": "No symmetry was imposed on the runs. The approximate point group has those of the crystal's operations that keep the nearby atoms within 0.07 Å (0.2 Å in a flexible network, if its bonds match), and the main spins and their couplings within 15%, in HSE06 or on a mesh if one was run. Spins and tensors are averaged over it, since the supercell and its k-point often have less symmetry than the defect. Where they split like nuclei by more than that, the group found is too low. A shell is the nuclei of one element that lie about as far from the defect's middle and whose principal values match within about 5% of the largest, by symmetry or by chance. Its values are their mean, and its place, neighbours and axis are those of one of them. Only the defect's own atoms, those with the most spin and the most strongly coupled are given, and none that lies nearly as close to the defect's image in the next cell. The values are for one frozen structure, whose spin can be gathered on fewer atoms than ESR finds. A real centre that hops or tunnels between like distortions shows their average, and one on another of the host's sites may differ.", "approximate_point_group": "Cs", "shells": [{"nucleus": "¹⁷O", "count": 1, "role": "the defect's own", "place_Å": "0.73 -0.54 0.54", "from_the_nearest_atom_with_the_most_spin_Å": 2.03, "neighbours": "2 C at 1.40 Å", "spin_on_each_atom": {"HSE06": 0.103, "DD-PBE0": 0.103, "r²SCAN": 0.098, "PBEsol": 0.104}, "spin_in_its_sphere_in_HSE06": {"s": 0.022, "p": 0.068}, "isotropic_a_MHz": {"HSE06": -214, "DD-PBE0": -215, "r²SCAN": -217, "PBEsol": -221}, "core's_part_of_a_in_HSE06_MHz": 8.69, "axial_b_MHz": {"HSE06": -15.1, "DD-PBE0": -14.9, "r²SCAN": -14.2, "PBEsol": -13.9}, "principal_values_in_HSE06_MHz": [-244, -200, -199], "axis_of_b_in_HSE06": "0.66 0.53 -0.53", "quadrupole_coupling_eQVzz/h_MHz": {"HSE06": -12.6, "DD-PBE0": -12.4, "r²SCAN": -12.4, "PBEsol": -11.7}, "η_in_HSE06": 0.73}, {"nucleus": "¹⁷O", "count": 1, "role": "the defect's own", "place_Å": "-0.73 0.54 -0.54", "from_the_nearest_atom_with_the_most_spin_Å": 2.99, "neighbours": "3 C at 1.50 to 1.53 Å", "spin_on_each_atom": {"HSE06": 0.002, "DD-PBE0": 0.003, "r²SCAN": 0.003, "PBEsol": 0.007}, "spin_in_its_sphere_in_HSE06": {"s": 0.001}, "isotropic_a_MHz": {"HSE06": -13.0, "DD-PBE0": -17.2, "r²SCAN": -20.3, "PBEsol": -48.8}, "core's_part_of_a_in_HSE06_MHz": -0.31, "axial_b_MHz": {"HSE06": -0.45, "DD-PBE0": -0.45, "r²SCAN": -0.46, "PBEsol": -0.46}, "principal_values_in_HSE06_MHz": [-13.8, -12.5, -12.5], "axis_of_b_in_HSE06": "-0.33 0.67 -0.67", "quadrupole_coupling_eQVzz/h_MHz": {"HSE06": 15.7, "DD-PBE0": 15.6, "r²SCAN": 15.6, "PBEsol": 15.0}, "η_in_HSE06": 0.0}, {"nucleus": "¹³C", "count": 1, "role": "the one with the most spin in HSE06", "place_Å": "-0.68 -1.57 1.57", "neighbours": "3 C at 1.47 to 1.49 Å", "spin_on_each_atom": {"HSE06": 0.65, "DD-PBE0": 0.633, "r²SCAN": 0.644, "PBEsol": 0.557}, "spin_in_its_sphere_in_HSE06": {"s": 0.038, "p": 0.419}, "isotropic_a_MHz": {"HSE06": 173, "DD-PBE0": 160, "r²SCAN": 217, "PBEsol": 122}, "core's_part_of_a_in_HSE06_MHz": -91.7, "axial_b_MHz": {"HSE06": 76.6, "DD-PBE0": 75.2, "r²SCAN": 78.1, "PBEsol": 66.2}, "principal_values_in_HSE06_MHz": [326, 96.7, 96.5], "axis_of_b_in_HSE06": "0.59 0.57 -0.57"}, {"nucleus": "¹³C", "count": 2, "place_Å": "-2.33 -3.22 1.42", "from_the_nearest_atom_with_the_most_spin_Å": 2.33, "neighbours": "4 C at 1.53 to 1.55 Å", "spin_on_each_atom": {"HSE06": 0.039, "DD-PBE0": 0.038, "r²SCAN": 0.039, "PBEsol": 0.037}, "spin_in_its_sphere_in_HSE06": {"s": 0.006, "p": 0.02}, "isotropic_a_MHz": {"HSE06": 43.6, "DD-PBE0": 42.7, "r²SCAN": 46.7, "PBEsol": 39.9}, "core's_part_of_a_in_HSE06_MHz": -3.53, "axial_b_MHz": {"HSE06": 4.35, "DD-PBE0": 4.3, "r²SCAN": 4.44, "PBEsol": 4.03}, "principal_values_in_HSE06_MHz": [52.3, 39.4, 39.1], "axis_of_b_in_HSE06": "0.60 0.59 -0.54"}, {"nucleus": "¹³C", "count": 1, "place_Å": "-0.52 -3.22 3.22", "from_the_nearest_atom_with_the_most_spin_Å": 2.34, "neighbours": "4 C at 1.53 to 1.55 Å", "spin_on_each_atom": {"HSE06": 0.028, "DD-PBE0": 0.028, "r²SCAN": 0.029, "PBEsol": 0.027}, "spin_in_its_sphere_in_HSE06": {"s": 0.004, "p": 0.015}, "isotropic_a_MHz": {"HSE06": 30.9, "DD-PBE0": 30.0, "r²SCAN": 32.8, "PBEsol": 26.4}, "core's_part_of_a_in_HSE06_MHz": -2.57, "axial_b_MHz": {"HSE06": 3.29, "DD-PBE0": 3.26, "r²SCAN": 3.36, "PBEsol": 3.05}, "principal_values_in_HSE06_MHz": [37.5, 27.9, 27.3], "axis_of_b_in_HSE06": "0.50 0.61 -0.61"}, {"nucleus": "¹³C", "count": 2, "place_Å": "-1.43 -2.32 0.54", "from_the_nearest_atom_with_the_most_spin_Å": 1.47, "neighbours": "4 C at 1.47 to 1.55 Å", "spin_on_each_atom": {"HSE06": -0.003, "DD-PBE0": -0.001, "r²SCAN": -0.007, "PBEsol": 0.006}, "spin_in_its_sphere_in_HSE06": {"s": -0.005, "p": -0.019}, "isotropic_a_MHz": {"HSE06": -29.3, "DD-PBE0": -27.0, "r²SCAN": -29.7, "PBEsol": -20.5}, "core's_part_of_a_in_HSE06_MHz": 3.55, "axial_b_MHz": {"HSE06": 1.16, "DD-PBE0": 1.2, "r²SCAN": 1.1, "PBEsol": 1.18}, "principal_values_in_HSE06_MHz": [-30.9, -29.9, -26.9], "axis_of_b_in_HSE06": "0.53 0.55 0.65"}, {"nucleus": "¹³C", "count": 1, "place_Å": "0.35 -2.33 2.33", "from_the_nearest_atom_with_the_most_spin_Å": 1.49, "neighbours": "4 C at 1.49 to 1.55 Å", "spin_on_each_atom": {"HSE06": -0.007, "DD-PBE0": -0.005, "r²SCAN": -0.01, "PBEsol": 0.001}, "spin_in_its_sphere_in_HSE06": {"s": -0.004, "p": -0.018}, "isotropic_a_MHz": {"HSE06": -24.6, "DD-PBE0": -22.2, "r²SCAN": -24.3, "PBEsol": -15.6}, "core's_part_of_a_in_HSE06_MHz": 3.37, "axial_b_MHz": {"HSE06": 0.87, "DD-PBE0": 0.94, "r²SCAN": 0.87, "PBEsol": 1.02}, "principal_values_in_HSE06_MHz": [-26.1, -24.8, -22.8], "axis_of_b_in_HSE06": "0.50 -0.61 0.61"}, {"nucleus": "¹³C", "count": 2, "place_Å": "-0.52 -3.18 -0.35", "from_the_nearest_atom_with_the_most_spin_Å": 2.51, "neighbours": "4 C at 1.54 to 1.55 Å", "spin_on_each_atom": {"HSE06": 0.01, "DD-PBE0": 0.01, "r²SCAN": 0.011, "PBEsol": 0.01}, "spin_in_its_sphere_in_HSE06": {"s": 0.002, "p": 0.006}, "isotropic_a_MHz": {"HSE06": 13.7, "DD-PBE0": 13.7, "r²SCAN": 15.1, "PBEsol": 14.0}, "core's_part_of_a_in_HSE06_MHz": -0.9, "axial_b_MHz": {"HSE06": 1.41, "DD-PBE0": 1.38, "r²SCAN": 1.43, "PBEsol": 1.25}, "principal_values_in_HSE06_MHz": [16.5, 12.6, 12.0], "axis_of_b_in_HSE06": "-0.34 0.79 0.51"}], "agreement_between_methods": {"about": "Each is against HSE06. The overlap is 1 − Σ|s − s′|/Σ(|s| + |s′|) over all atoms, and is 1 where their spins are the same. The counts and the mean are over the shells above that have a principal value of 5 MHz or more in HSE06, and the mean is of the changes' sizes, in the principal value whose axis lies nearest to that of HSE06's largest.", "DD-PBE0": {"overlap_of_the_atoms'_spins": 0.98, "shells_with_the_same_sign_of_a": "8 of 8", "same_strongest_shell": true, "mean_change_in_the_largest_principal_value_percent": 7}, "r²SCAN": {"overlap_of_the_atoms'_spins": 0.97, "shells_with_the_same_sign_of_a": "8 of 8", "same_strongest_shell": true, "mean_change_in_the_largest_principal_value_percent": 11}, "PBEsol": {"overlap_of_the_atoms'_spins": 0.9, "shells_with_the_same_sign_of_a": "8 of 8", "same_strongest_shell": true, "mean_change_in_the_largest_principal_value_percent": 46}}, "host_crystal": {"space_group": "Fd-3m", "primitive_cell_Å": ["0.0000 1.7799 -1.7799", "-1.7799 -1.7799 0.0000", "0.0000 1.7799 1.7799"], "supercell_matrix": [[-3, 0, 3], [-3, 0, -3], [-3, -6, -3]], "nearest_image_Å": 10.7}, "run_times": ["a rough start in PBEsol or PBEsol+U, an HSE06 relaxation, and the couplings in HSE06 and then in the three other methods, in VASP (216 atoms): 1,563 s on 16 vCPUs (Intel Xeon)."]}